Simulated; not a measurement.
{"formula": "BaMgZn3", "space_group": "P4_2/mmc", "property": "Bader charges", "method": {"name": "r²SCAN, with Bader's analysis of the density", "program": "our DFT code", "known_error": "In our tests on over 100 crystals, our DFT code's and VASP's mean charges of an element differed by 0.01 e in the median, and by about 0.3 e at most, in perchlorates, where our DFT code's match a calculation with all the electrons."}, "notes": ["Sites are numbered by element in the order of the structure's list, and are given only where an element's atoms differ by 0.05 e or more.", "A Bader charge is not an oxidation state: in a salt it's usually smaller, and in an alloy it also counts how the atoms share the space.", "Our own script averages the atoms' charges, and gives any maximum of the density on a bond between two like atoms of a non-metal or metalloid to those atoms.", "Electrons between the atoms, as in an electride, count as an atom's unless the density has a maximum there."], "structure": {"cell": {"a": 4.56, "c": 11.427}, "sites": [["Ba", "2e", 0, 0, 0.25], ["Mg", "2c", 0, 0.5, 0], ["Zn", "2d", 0, 0.5, 0.5], ["Zn", "4h", 0.5, 0.5, 0.1289]], "relaxed_in": "r²SCAN", "starting_structure": "a calculated one from the Alexandria database"}, "values": {"mean_charges_e": {"Ba": 1.16, "Mg": 1.27, "Zn": -0.81}, "charges_of_unlike_sites_e": {"Zn1": -0.56, "Zn2": -0.93}, "mean_basin_volumes_Å3": {"Ba": 28.5, "Mg": 10.1, "Zn": 26.7}}, "ground_state": {"method": "r²SCAN", "program": "our DFT code", "energy_above_hull_meV_per_atom": 64, "magnetic_order": "none"}, "run_times": {"this_property": ["Our DFT code, r²SCAN single point with Bader charges (10 atoms, 384 k-points): 30 s on 4 vCPUs (AMD EPYC)."]}}